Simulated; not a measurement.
{"formula": "TiVCr", "space_group": "Cmcm", "property": "Bader charges", "method": {"name": "r²SCAN, with Bader's analysis of the density", "program": "our DFT code", "known_error": "In our tests on over 100 crystals, our DFT code's and VASP's mean charges of an element differed by 0.01 e in the median, and by about 0.3 e at most, in perchlorates, where our DFT code's match a calculation with all the electrons."}, "notes": ["A Bader charge is not an oxidation state: in a salt it's usually smaller, and in an alloy it also counts how the atoms share the space.", "Our own script averages the atoms' charges, and gives any maximum of the density on a bond between two like atoms of a non-metal or metalloid to those atoms.", "Electrons between the atoms, as in an electride, count as an atom's unless the density has a maximum there.", "The remaining notes are on the crystal's structure and ground state.", "r²SCAN puts the magnetic metals Cr, Fe and Co too low in energy beside many of their compounds, so one that has been made can seem unstable, most of all where that element is among its competing phases.", "r²SCAN can give a metal moments that are too large, or that the real one lacks, and can choose the wrong order."], "structure": {"cell": {"a": 3.048, "b": 12.791, "c": 4.394}, "sites": [["Ti", "4c", 0, 0.0819, 0.25], ["V", "4c", 0, 0.7607, 0.25], ["Cr", "4c", 0, 0.409, 0.25]], "relaxed_in": "r²SCAN", "starting_structure": "a calculated one from the Alexandria database"}, "values": {"mean_charges_e": {"Ti": 0.95, "V": 0.03, "Cr": -0.98}, "mean_basin_volumes_Å3": {"Ti": 11.5, "V": 13.9, "Cr": 17.4}}, "ground_state": {"method": "r²SCAN", "program": "our DFT code", "energy_above_hull_meV_per_atom": 77, "magnetic_order": "antiferromagnetic"}, "run_times": {"this_property": ["Our DFT code, r²SCAN single point with Bader charges (12 atoms, 560 k-points, spin-polarised): 63 s on 16 vCPUs (Intel Xeon)."]}}